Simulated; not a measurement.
{"formula": "YPd6Ge", "space_group": "P4/mmm", "property": "plasma frequency and Fermi velocity", "method": {"name": "r²SCAN", "program": "The DFT code and BoltzTraP2 26.3.1", "known_error": "In our tests on 28 metals, its plasma frequencies missed the measured ones by 13% in the median and were mostly too high, most of all in the magnets Fe and FeSn, at 1.7 and 2.6 times the measured."}, "notes": ["BoltzTraP2 interpolated the bands from 385 irreducible k-points. The sums over the Fermi surface are at 300 K, without spin–orbit coupling. The plasma frequency is Drude's, unscreened. All electrons are taken to have one mean free path λ, which isn't calculated. Correlations that make electrons heavier are left out."], "structure": {"cell": {"a": 4.049, "c": 7.806}, "sites": [["Y", "1a", 0, 0, 0], ["Pd", "1c", 0.5, 0.5, 0], ["Pd", "1d", 0.5, 0.5, 0.5], ["Pd", "4i", 0, 0.5, 0.2689], ["Ge", "1b", 0, 0, 0.5]], "relaxed_in": "r²SCAN", "starting_structure": "a calculated one from the Alexandria database"}, "values": {"plasma_frequency_eV": 3.74, "rms_fermi_velocity_1e5_m_per_s": 5.46, "resistivity_times_mean_free_path_1e-16_ohm_m2": 21.8, "lowest_plasma_frequency_eV": 3.52, "highest_plasma_frequency_eV": 4.15, "resistivity_times_mean_free_path_along_best_axis_1e-16_ohm_m2": 17.8, "resistivity_times_mean_free_path_along_worst_axis_1e-16_ohm_m2": 24.7}, "ground_state": {"method": "r²SCAN", "program": "dft", "energy_above_hull_meV_per_atom": 60, "magnetic_order": "none"}, "notes_on_the_results": {"notes": ["The plasma frequency is 3.52 eV in the ab plane and 4.15 along c, with a root mean square of 3.74. On their own k-mesh, these sums have 0.29 states per eV and atom at the Fermi level.", "The resistivity times λ is 24.7 × 10⁻¹⁶ Ω m² in the ab plane and 17.8 along c, with a harmonic mean of 21.8."]}, "run_times": {"this_property": ["r²SCAN single point with band energies, 2 runs (8 atoms, 384 k-points): 17 s (bands at 72 k-points) and 17 s (bands at 160 k-points) on 4 vCPUs (AMD EPYC).", "r²SCAN single point with band energies, 3 runs (8 atoms, 384 k-points): from 12 s (bands at 385 k-points) to 15 s (bands at 320 k-points) on 16 vCPUs, summing to 41 s.", "BoltzTraP2, band interpolation and Boltzmann transport, 3 runs (8 atoms, 7 bands): from 14 s (72 irreducible k-points) to 19 s (385 irreducible k-points) on 4 vCPUs (AMD EPYC), summing to 50 s.", "Together these used 17 vCPU-minutes."]}}